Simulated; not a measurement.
{"material": "amorphous Ge₃₇Sb₁₉Se₄₄", "family": "selector and phase-change alloys", "design": {"base": "Se", "second": "Sb", "second_percent": 19, "third": "Ge", "third_percent": 37, "fourth": null, "fourth_percent": 0}, "nominal_atomic_percent": {"Ge": 37.0, "Sb": 19.0, "Se": 44.0}, "method": "One cell of this glass, which learned potentials quenched from the melt and DFT then relaxed. One cell's values scatter about the glass's. The melts were cooled under a load, which was chosen to bring six trial glasses near their measured densities. So fast a quench leaves more disorder than a real glass has, and the composition may really crystallise or unmix. VASP then calculated the cells in r²SCAN+rVV10 at one k-point, without spin. A cell counts as relaxed if no force is over 0.15 eV/Å. A learned potential proposes how the ions follow a strain or a field, and directions in which it slides are pinned. That can leave one cell's modulus a fifth too high. The moduli are Voigt's averages, an upper bound. Neighbours are counted within 0.4 Å of the sum of their covalent radii but not across four-membered rings, and their means are over the atoms. The mean bond length averages each kind of bond's median. The formation energy is from the elements' crystals and molecules, whose runs had their own cutoff and k-meshes, with no correction. The electrons' responses are plain r²SCAN's. The spectrum is of independent electrons on a finer mesh, with the empty bands raised by HSE06's shift. Tauc's line is fitted where α is 100,000 to 400,000 per cm. The index is at 1550 nm, from that spectrum alone. The index leaves out the defects' absorption, below the Tauc gap or under 0.25 eV in r²SCAN. A nearly gapless cell's index can be a fifth from the others'.", "check_against_measurements": {"summary": "Against measurements on chalcogenide films and glasses, this method's mean error, and its root-mean-square error in a change, were: density 3% low and 4% (32 cases, and 1 with no value); Young's modulus 14% low and 20% (32 cases); index 7% high and 11% (18 cases); dielectric constant κ 4% high and 24% (8 cases, and 2 with no value); Tauc gap 22% low and 29% (27 cases). Over amorphous materials of all sorts, they were 1% high and 2% for 50 bond lengths, and 1% high and 13% for 53 coordination numbers. Between like materials the Tauc gap did no better than predicting no change. There were too few cases to judge dielectric constant κ. No formation energy or thermal conductivity was compared.", "properties": {"density": {"bar": "met", "least_change_taken_as_resolved": "10%"}, "Young's modulus": {"bar": "missed, with an error in a change of 20%, against a bar of 13% and 44% for predicting no change", "least_change_taken_as_resolved": "22%"}, "refractive index": {"bar": "missed, with an error in a change of 11%, against a bar of 3.5% and 22% for predicting no change", "least_change_taken_as_resolved": "13%"}, "mean bond length": {"bar": "missed, with an error in a change of 2.7% among films, against a bar of 2% and 22% for predicting no change", "least_change_taken_as_resolved": "4%"}, "mean coordination number": {"bar": "missed, with an error in a change of 13% (15% among films), against a bar of 10% and 69% for predicting no change", "least_change_taken_as_resolved": "17%"}}, "failed": {"Tauc gap, between like materials": "an error in a change of 29%, against a bar of 9% and 24% for predicting no change"}}, "atoms_in_the_cell": {"Ge": 38, "Sb": 20, "Se": 45}, "density_g_per_cm3": 5.038, "youngs_modulus_gpa": 32.073, "mean_coordination": 2.971, "mean_bond_length_angstrom": 2.539, "formation_energy_ev_per_atom": -0.097, "bulk_modulus_gpa": 23.052, "shear_modulus_gpa": 12.646, "failures": [], "structure_from_the_learned_potential": {"cubic_cell_side_angstrom": 14.277, "positions_angstrom": {"Ge": [[9.379, 4.387, 13.541], [9.19, 6.071, 5.097], [10.719, 1.324, 0.92], [7.339, 7.332, 11.727], [5.295, 8.948, 9.208], [1.445, 0.016, 8.023], [11.604, 10.673, 0.001], [0.202, 6.156, 5.936], [0.281, 11.29, 3.694], [9.201, 8.179, 6.35], [12.279, 12.155, 3.253], [13.654, 7.394, 11.277], [9.277, 1.657, 4.289], [7.491, 12.696, 9.716], [9.878, 3.338, 7.458], [2.896, 1.405, 9.743], [8.803, 9.811, 9.401], [6.16, 1.195, 12.458], [9.456, 10.415, 12.878], [0.116, 4.437, 9.404], [7.919, 9.18, 1.221], [0.486, 9.285, 2.228], [3.645, 3.769, 7.282], [7.134, 13.719, 13.989], [13.838, 0.647, 11.257], [12.422, 13.915, 1.536], [8.297, 1.065, 1.125], [13.381, 8.971, 0.13], [7.138, 4.753, 5.653], [9.705, 0.762, 11.527], [12.396, 1.279, 9.302], [0.561, 1.487, 14.057], [4.196, 8.375, 0.129], [4.635, 12.045, 6.802], [1.679, 8.174, 8.882], [2.286, 12.648, 6.305], [12.373, 6.688, 0.349], [2.755, 0.038, 13.982]], "Sb": [[3.063, 5.838, 4.114], [3.083, 8.51, 2.594], [6.176, 11.481, 1.188], [3.161, 2.525, 2.555], [4.429, 10.834, 13.28], [12.268, 5.802, 2.868], [13.473, 0.952, 6.838], [0.411, 10.738, 6.302], [12.462, 6.94, 7.858], [4.838, 6.027, 6.379], [2.329, 13.002, 3.583], [7.648, 3.718, 1.26], [12.584, 12.492, 7.252], [1.531, 5.704, 0.672], [11.308, 2.587, 12.863], [5.777, 3.759, 13.298], [4.36, 10.893, 3.572], [6.15, 1.006, 6.788], [5.276, 9.475, 6.447], [7.768, 10.08, 5.134]], "Se": [[11.053, 3.322, 9.485], [6.813, 8.349, 3.316], [8.523, 7.619, 8.584], [10.738, 13.854, 9.736], [11.054, 4.768, 5.935], [7.054, 2.634, 4.474], [13.582, 7.893, 3.807], [9.248, 13.067, 12.968], [13.733, 8.969, 9.142], [6.772, 10.278, 10.713], [11.461, 8.833, 6.36], [1.616, 6.254, 10.341], [4.008, 0.137, 11.742], [4.534, 3.143, 9.41], [6.0, 13.228, 5.201], [7.752, 4.232, 7.923], [4.724, 4.606, 2.506], [1.216, 3.933, 7.258], [5.268, 6.887, 10.439], [3.786, 1.776, 5.943], [10.814, 10.576, 2.26], [8.647, 11.509, 7.77], [2.285, 11.967, 14.216], [7.735, 4.732, 11.754], [2.064, 7.661, 6.595], [9.91, 1.128, 6.518], [4.57, 0.705, 1.266], [7.59, 1.387, 10.503], [13.768, 5.145, 13.422], [10.98, 12.459, 5.19], [9.802, 6.634, 2.881], [3.184, 6.592, 13.195], [3.075, 9.912, 9.688], [5.228, 13.348, 8.752], [10.903, 2.733, 2.92], [0.04, 0.98, 2.144], [0.636, 13.096, 9.935], [10.674, 10.033, 10.805], [2.377, 3.266, 0.13], [12.995, 12.631, 13.9], [10.302, 6.633, 13.433], [1.201, 2.646, 10.959], [8.485, 14.049, 3.142], [6.461, 7.495, 14.252], [0.527, 9.138, 12.557]]}}, "structure_relaxed_by_dft": {"cubic_cell_side_angstrom": 14.233, "positions_angstrom": {"Ge": [[9.366, 4.375, 13.445], [9.008, 6.063, 4.95], [10.726, 1.306, 0.816], [7.214, 7.345, 11.904], [5.252, 8.692, 9.115], [1.462, 14.233, 8.13], [11.559, 10.642, 14.206], [0.158, 6.141, 5.867], [0.271, 11.371, 3.685], [9.042, 8.122, 6.296], [12.183, 12.143, 3.247], [13.69, 7.39, 11.274], [9.254, 1.641, 4.181], [7.501, 12.549, 9.728], [9.803, 3.335, 7.341], [2.85, 1.422, 9.827], [8.711, 9.657, 9.389], [6.199, 1.06, 12.366], [9.423, 10.459, 12.78], [0.16, 4.464, 9.577], [7.879, 9.177, 1.163], [0.477, 9.334, 2.239], [3.592, 3.776, 7.43], [7.325, 13.483, 13.725], [13.676, 0.754, 11.255], [12.403, 13.892, 1.535], [8.305, 0.98, 0.972], [13.352, 8.977, 0.15], [6.97, 4.707, 5.535], [9.714, 0.817, 11.316], [12.456, 1.411, 9.14], [0.644, 1.516, 14.135], [4.048, 8.424, 0.163], [4.645, 12.081, 6.763], [1.639, 8.222, 8.831], [2.288, 12.637, 6.365], [12.348, 6.681, 0.289], [2.827, 0.064, 13.941]], "Sb": [[2.864, 5.361, 4.1], [2.975, 8.415, 2.634], [6.233, 11.542, 1.22], [3.547, 2.631, 2.918], [4.444, 10.88, 13.304], [12.267, 5.833, 2.826], [13.567, 0.919, 6.744], [0.424, 10.704, 6.262], [12.371, 6.9, 7.778], [4.623, 5.964, 6.316], [2.385, 13.051, 3.651], [7.657, 3.625, 1.178], [12.576, 12.462, 7.246], [1.429, 5.644, 0.853], [11.278, 2.589, 12.718], [5.759, 3.585, 13.213], [4.245, 10.807, 3.45], [6.239, 1.022, 6.821], [5.128, 9.582, 6.067], [7.738, 10.085, 5.028]], "Se": [[11.113, 3.453, 9.297], [6.885, 8.253, 3.294], [8.394, 7.47, 8.515], [10.749, 13.95, 9.471], [10.898, 4.786, 5.792], [6.988, 2.535, 4.419], [13.46, 7.947, 3.842], [9.589, 13.117, 12.794], [13.611, 8.911, 9.111], [6.68, 10.194, 10.655], [11.327, 8.778, 6.325], [1.712, 6.335, 10.335], [3.983, 0.028, 11.649], [4.487, 3.155, 9.546], [5.931, 13.316, 5.119], [7.644, 4.162, 7.809], [4.889, 4.825, 2.532], [1.172, 3.871, 7.394], [5.104, 6.892, 10.789], [3.823, 1.783, 6.11], [10.695, 10.601, 2.207], [8.622, 11.386, 7.759], [2.318, 11.944, 0.118], [7.677, 4.753, 11.73], [2.016, 7.622, 6.558], [9.892, 1.112, 6.423], [4.74, 0.738, 0.978], [7.567, 1.351, 10.356], [13.743, 5.069, 13.402], [10.932, 12.399, 5.229], [9.789, 6.657, 2.784], [3.12, 6.481, 13.342], [3.053, 9.927, 9.595], [5.278, 13.282, 8.743], [10.85, 2.783, 2.798], [0.076, 0.945, 2.23], [0.611, 13.106, 10.082], [10.626, 9.798, 10.776], [2.422, 3.234, 0.529], [13.07, 12.531, 13.934], [10.286, 6.627, 13.334], [1.225, 2.658, 11.145], [8.522, 13.961, 3.041], [6.331, 7.482, 0.103], [0.56, 9.199, 12.533]]}}, "run_times": ["melt and quench on a learned NEP in LAMMPS, and an anneal on PET-MAD-S 1.6, 6 runs (97 to 103 atoms): 877 to 1,572 s each on 4 vCPUs (AMD EPYC, Intel Xeon).", "r²SCAN+rVV10 relaxation in VASP, 6 runs (97 to 103 atoms): 334 to 1,064 s each on 16 vCPUs (AMD EPYC, Intel Xeon).", "r²SCAN response to a field in VASP, 4 runs (97 to 103 atoms): 1,670 to 3,244 s each on 16 vCPUs (AMD EPYC, Intel Xeon).", "r²SCAN+rVV10 elastic constants in VASP, 6 runs (97 to 103 atoms): 780 to 2,370 s each on 16 vCPUs (AMD EPYC, Intel Xeon).", "HSE06 levels in VASP, 4 runs (97 to 103 atoms): 118 to 219 s each on 16 vCPUs (AMD EPYC, Intel Xeon).", "r²SCAN optical spectrum in VASP, 4 runs (97 to 103 atoms): 357 to 563 s each on 16 vCPUs (Intel Xeon).", "r²SCAN+rVV10 force constants in VASP, 3 runs (97 to 103 atoms): 620 to 695 s each on 16 vCPUs (AMD EPYC, Intel Xeon)."]}